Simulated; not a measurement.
{"series": "Guests put into the same voids of amorphous TiN, in which only the guest changes", "guest": "Bi", "host": "amorphous TiN", "what": "One extra Bi atom, put in turn into each cell's roomiest void and the roomiest that lies 4.5 Å or more from that, and the lowest way that was found out of the place in which it comes to rest. That can be the site of a host atom, which it has pushed away. These are single hops, often uphill or with neighbours moving too, and not a path across the film.", "method": "Plane-wave PAW DFT in our DFT code, in neutral cells at the host's own lattice, with a Gaussian smearing of 0.1 eV and no vibrational terms. r²SCAN relaxed the atoms to about 0.025 eV/Å, and ran climbing-image elastic bands to 0.06, at the one k-point (¼, ¼, ¼) and without the program's default test that a top has only one unstable direction. Its energies are single points with a search for lower electronic states, on a shifted 2×2×2 mesh, with a smooth cutoff centred on 510 eV, and are extrapolated to no smearing. PBEsol and RPBE have the same structures, scaled to the host's volume in that functional, with no relaxation or search of their own, so a very low barrier can come out negative. They start from r²SCAN's state, or for a foreign guest from V to Ni afresh, with a moment on it.", "search": "The learned potential PET-MAD-S 1.6 let the guest fall, up to six times, to any lower state that it found within 2 Å or behind a barrier under 0.3 eV. It then pulled it in up to 16 directions until it rested in a well 2 Å or more away, and relaxed up to six of those paths. r²SCAN ran up to four of the lowest. From r²SCAN's start, another learned potential then made bands to up to 32 points around the guest, and r²SCAN ran up to three of the lowest. Where r²SCAN met a lower start, both searches proposed again from there, for up to six rounds in all. r²SCAN's lowest band from the last start that moves the guest 1.8 Å or more is given, with any that ends in a well preferred.", "definitions": "The solution energy is the cell's with the guest, less the host's and that of an atom of the guest's element. Where the host relaxed to a lower state once the guest was taken out, that state is the reference (host_settled_by_eV). The barrier is the path's top over its start, and the top over the element is the sum of those two. Any settling of the glass along the path counts in its top and end. Where the guest's resting place includes the chief moves of a still lower state, which the same cell reached once a guest was taken out in another run, that one is the reference (host_settled_in_another_run_by_eV). An element's reference is its crystal, relaxed in each functional: rhombohedral Bi. A rate is (kT/h) exp(−barrier/kT), with that prefactor assumed, for a guest that is already at the start. It ignores the hop back, and so is no rate of diffusion. Neighbours lie within 0.45 Å of the sum of the two covalent radii. Charges and volumes are Bader's, and are null where the program warned of unstable basins at or beside the guest, and for Be, whose charges proved erratic. Moments are Hirshfeld's, and in a host that is otherwise no magnet a small one on the cell alone may be an artefact. atoms_near lists those within 3.6 Å of the guest, by their x, y and z from it in Å. band is at the one k-point, and gives each image's distance of the guest from its start in Å, and its energy in eV. Of the other bands, an unfinished one was usually stopped as too high, so its top is no saddle, and one to no well ends under 0.05 eV below its top. band's_warnings are the program's own codes. estimated_change_at_a_relaxed_volume_eV comes from the pressures and the bulk modulus, and isn't included in any value.", "lab_check": "This missed its check. It rests on three loose measurements of Cu's activation energy, with a mark of 25% on average. The last probably includes the energy of solution, and our mean top over the element is 58% under it. We found no value that we could use for amorphous Ta–N, Ta–Si–N, Ti–Si–N, W–N or a carbide. In 32 scored cases in metallic glasses the same barrier was on average 53% off, and too low in all. So these single hops' barriers and rates shouldn't be taken for those of long-range diffusion. No solution energy was checked.", "known_errors": "Sites differ, so in nitrides and carbides a case's mean solution energy has a standard error of about 0.24 eV (34% of its typical size), and its mean barrier one of 0.23 eV (18%). In other hosts those are 0.16 eV (26%) and 0.18 eV (16%). A missed path leaves a barrier too high, and a missed site leaves a solution energy too high and usually its barrier too low. A settling of the glass that no run exposed counts as binding, and leaves a solution energy too low. The later rounds of the search lowered the first round's top by over 0.1 eV in 161 of 791 voids. In 5% of hops the motion across the top is chiefly the host's, so the barrier of the guest's own step may differ. In 15 cases, a search twice as hard from another seed moved 90 solution energies by a mean of 0.24 eV (31% of their mean size): 22 down and 14 up by over 0.1 eV, and at worst by 2.0. It moved 88 barriers by a mean of 0.29 eV (22% of their mean size): 22 down and 24 up by over 0.1 eV, and at worst by 2.5. It moved those 15 cases' mean barriers by a mean of 0.16 eV (12% of their mean size). Going from the one k-point to the mesh moved 1309 barriers of voids and vacancies by a mean of 0.05 eV (5% of their mean size), and a 3×3×3 mesh then moved 16 voids' barriers by a mean of 0.02 eV (1% of their mean size). VASP's r²SCAN, on the same structures, differed from 23 barriers by a mean of 0.005 eV (0.5% of their mean size). The test of a top's order left 13 voids' barriers unchanged, 12 of them in metallic glasses. Three more, in trial cells of nitrides, gave no comparison, as the repeat found a lower start. No larger cell was tried.", "the_host": {"cells": "2 periodic cells with no surface, chosen from four or five for a low energy and no strong Bragg peak, though so small a cell can be partly ordered or demixed. Learned potentials quenched them from the melt (PET-MAD-S 1.6 at about 700 and 2000 K/ps), with springs to keep hot anions from pairing. The learned PET-MAD-S 1.6 annealed each briefly and kept whichever of 340 or more local disturbances, swaps of unlike atoms among them, lowered it, and r²SCAN relaxed it to about zero stress. Such a glass can still settle further, and a deposited film can be more porous, less pure or crystalline.", "atoms_in_a_cell": {"N": 60, "Ti": 60}, "in_r²SCAN_without_spin": {"density_g_cm3": 4.77, "one_cell's_rough_bulk_modulus_GPa": 200, "states_at_the_Fermi_level_per_eV_and_atom": 0.4, "mean_Bader_charges_e": {"N": -1.73, "Ti": 1.73}}}, "over_the_voids": {"solution_energy_eV": {"count": 4, "mean": {"r²SCAN": 2.24, "PBEsol": 1.82, "RPBE": 2.37}, "r²SCAN's_range": [4.07], "r²SCAN's_standard_error": 0.94, "methods'_agreement_beyond_0.05_eV": {"on_each_member's_sign": {"agree": 3, "disagree": 1}, "on_each_pair's_order": {"agree": 6, "disagree": 0}}}, "barrier_eV": {"count": 4, "mean": {"r²SCAN": 2.29, "PBEsol": 2.19, "RPBE": 2.04}, "r²SCAN's_range": [3.47], "r²SCAN's_standard_error": 0.47, "methods'_agreement_beyond_0.05_eV": {"on_each_member's_sign": {"agree": 4, "disagree": 0}, "on_each_pair's_order": {"agree": 5, "disagree": 0, "too_close_to_tell": 1}}}, "top_over_the_element_eV": {"count": 4, "mean": {"r²SCAN": 4.53, "PBEsol": 4.01, "RPBE": 4.41}, "r²SCAN's_range": [3.53, 5.71], "r²SCAN's_standard_error": 0.49, "methods'_agreement_beyond_0.05_eV": {"on_each_member's_sign": {"agree": 4, "disagree": 0}, "on_each_pair's_order": {"agree": 6, "disagree": 0}}}}, "voids": [{"cell": 1, "doubts": ["Some of these results are doubtful; see the notes after them."], "solution_energy_eV": {"r²SCAN": 3.51, "PBEsol": 3.17, "RPBE": 3.54}, "end_over_start_eV": {"r²SCAN": 1.27, "PBEsol": 1.02, "RPBE": 1.16}, "log10_of_the_hop's_rate_per_s": {"100 °C": {"r²SCAN": -6.6, "PBEsol": -7.1, "RPBE": -5.8, "spread": 1.3}, "400 °C": {"r²SCAN": 2.3, "PBEsol": 2.1, "RPBE": 2.8, "spread": 0.7}}, "in_r²SCAN": {"start's_distance_from_the_void_Å": 0.7, "at_the_start": {"neighbours": {"N": {"count": 1, "shortest_Å": 2.41, "mean_Å": 2.41}, "Ti": {"count": 10, "shortest_Å": 2.58, "mean_Å": 3.01}}, "charge_e": -0.59, "volume_Å³": 26.4, "moment_μB": 0.0}, "host_atoms_displaced_over_1_Å_at_the_start": {"N": 1}, "rise_in_the_cell's_pressure_on_insertion_GPa": 3.41, "estimated_change_at_a_relaxed_volume_eV": {"solution_energy": -0.23, "barrier": -0.13}, "at_the_top": {"neighbours": {"Ti": {"count": 8, "shortest_Å": 2.53, "mean_Å": 2.87}}, "charge_e": -0.7, "volume_Å³": 26.9, "moment_μB": 0.0, "cell's_moment_μB": 0.4, "atoms_near": "Ti -0.47 1.95 1.54; N 2.60 -0.60 -0.12; Ti -1.06 -2.37 0.70; Ti -0.80 -0.91 -2.46; N 0.43 -2.33 -1.45; Ti -2.60 -0.09 1.16; Ti 1.87 -0.67 -2.18; Ti 2.51 1.61 0.06; Ti -0.02 2.41 -1.77; N 1.78 1.40 -2.06; N 0.76 2.95 0.30; N 0.72 -2.45 1.73; N -1.64 2.53 -0.83; Ti 2.00 -2.55 0.08; N -2.86 -2.01 -0.09; N -0.95 1.13 -3.23"}, "moving_most_across_the_top": "Ti, 6.6 Å from the guest", "at_the_end": {"neighbours": {"Ti": {"count": 9, "shortest_Å": 2.56, "mean_Å": 2.94}}, "charge_e": -0.75, "volume_Å³": 26.5, "moment_μB": 0.0}, "jump_Å": 2.35, "neighbours_left_behind": 6, "other_atoms_that_moved_over_1_Å": ["N 1.9", "Ti 1.4", "Ti 1.4"], "band": [[0.0, 0.0], [0.2, 0.24], [0.3, 0.52], [0.4, 0.61], [1.1, 1.22], [1.7, 1.05], [1.9, 1.4], [1.9, 0.44], [2.0, 0.53], [2.1, 1.07], [2.4, 1.17]], "band's_warnings": ["neb_end_point"], "other_bands'_tops_eV": ["1.84 (unfinished)"], "moved_with_spin": false, "rise_in_the_cell's_pressure_from_start_to_top_GPa": 0.82}, "notes_on_the_results": {"doubts": ["The motion across the top is chiefly that of other atoms, so the barrier of the hopping atom's own step may differ."]}}, {"cell": 1, "doubts": ["Some of these results are doubtful; see the notes after them."], "solution_energy_eV": {"r²SCAN": 4.07, "PBEsol": 3.69, "RPBE": 3.83}, "barrier_eV": {"r²SCAN": 1.63, "PBEsol": 1.52, "RPBE": 1.49}, "top_over_the_element_eV": {"r²SCAN": 5.71, "PBEsol": 5.21, "RPBE": 5.32}, "end_over_start_eV": {"r²SCAN": 0.55, "PBEsol": 0.71, "RPBE": 0.71}, "log10_of_the_hop's_rate_per_s": {"100 °C": {"r²SCAN": -9.1, "PBEsol": -7.7, "RPBE": -7.2, "spread": 1.9}, "400 °C": {"r²SCAN": 0.9, "PBEsol": 1.7, "RPBE": 2.0, "spread": 1.1}}, "in_r²SCAN": {"start's_distance_from_the_void_Å": 3.5, "at_the_start": {"neighbours": {"Ti": {"count": 8, "shortest_Å": 2.58, "mean_Å": 2.92}}, "charge_e": -0.91, "volume_Å³": 29.1, "moment_μB": 0.0}, "host_atoms_displaced_over_1_Å_at_the_start": {"N": 3, "Ti": 2}, "rise_in_the_cell's_pressure_on_insertion_GPa": 4.92, "estimated_change_at_a_relaxed_volume_eV": {"solution_energy": -0.48, "barrier": -0.14}, "at_the_top": {"neighbours": {"Ti": {"count": 8, "shortest_Å": 2.61, "mean_Å": 2.92}}, "charge_e": -0.89, "volume_Å³": 28.0, "moment_μB": 0.0}, "moving_most_across_the_top": "N, 3.8 Å from the guest", "at_the_end": {"neighbours": {"Ti": {"count": 8, "shortest_Å": 2.64, "mean_Å": 2.88}}, "charge_e": -0.78, "volume_Å³": 27.0, "moment_μB": 0.0}, "jump_Å": 3.68, "neighbours_left_behind": 7, "other_atoms_that_moved_over_1_Å": ["N 1.9", "N 1.6", "N 1.4", "Ti 1.2"], "band": [[0.0, 0.0], [0.9, 0.39], [1.4, 0.51], [2.0, 0.7], [2.1, 1.08], [2.3, 1.29], [2.5, 1.51], [2.6, 1.03], [2.8, 1.27], [3.5, 0.75], [3.7, 0.42]], "other_bands'_tops_eV": ["1.79 (unfinished)", "2.05 (unfinished)", "2.06 (unfinished)", "2.19 (unfinished)"], "moved_with_spin": false, "rise_in_the_cell's_pressure_from_start_to_top_GPa": 0.65}, "notes_on_the_results": {"doubts": ["The motion across the top is chiefly that of other atoms, so the barrier of the hopping atom's own step may differ."]}}, {"cell": 2, "solution_energy_eV": {"PBEsol": -0.45, "RPBE": 0.43}, "barrier_eV": {"r²SCAN": 3.47, "PBEsol": 3.22, "RPBE": 3.06}, "top_over_the_element_eV": {"r²SCAN": 3.53, "PBEsol": 2.77, "RPBE": 3.49}, "end_over_start_eV": {"r²SCAN": 3.08, "PBEsol": 2.95, "RPBE": 2.7}, "log10_of_the_hop's_rate_per_s": {"100 °C": {"r²SCAN": -33.9, "PBEsol": -30.6, "RPBE": -28.5, "spread": 5.4}, "400 °C": {"r²SCAN": -12.8, "PBEsol": -11.0, "RPBE": -9.8, "spread": 3.0}}, "host_settled_in_another_run_by_eV": {"r²SCAN": 0.24}, "in_r²SCAN": {"start's_distance_from_the_void_Å": 0.9, "at_the_start": {"neighbours": {"Ti": {"count": 9, "shortest_Å": 2.7, "mean_Å": 3.05}}, "charge_e": -0.95, "volume_Å³": 29.8, "moment_μB": 0.0}, "host_atoms_displaced_over_1_Å_at_the_start": {"N": 3, "Ti": 4}, "rise_in_the_cell's_pressure_on_insertion_GPa": 2.37, "estimated_change_at_a_relaxed_volume_eV": {"solution_energy": -0.16, "barrier": -0.27}, "at_the_top": {"neighbours": {"N": {"count": 1, "shortest_Å": 2.6, "mean_Å": 2.6}, "Ti": {"count": 7, "shortest_Å": 2.68, "mean_Å": 2.97}}, "charge_e": -0.5, "volume_Å³": 29.8, "moment_μB": 0.0}, "moving_most_across_the_top": "the guest", "at_the_end": {"neighbours": {"N": {"count": 2, "shortest_Å": 2.48, "mean_Å": 2.49}, "Ti": {"count": 7, "shortest_Å": 2.82, "mean_Å": 3.02}}, "charge_e": -0.09, "volume_Å³": 28.1, "moment_μB": 0.0}, "jump_Å": 2.71, "neighbours_left_behind": 4, "other_atoms_that_moved_over_1_Å": ["Ti 2.5", "N 1.2", "N 1.0"], "band": [[0.0, 0.0], [0.0, 0.57], [0.1, 0.81], [0.1, 0.91], [0.1, 0.93], [0.2, 1.27], [0.6, 2.04], [1.2, 3.05], [2.0, 3.56], [2.7, 3.24], [2.7, 3.12]], "other_bands'_tops_eV": ["3.56", "3.74 (unfinished)", "5.22 (unfinished)"], "moved_with_spin": false, "rise_in_the_cell's_pressure_from_start_to_top_GPa": 1.78}}, {"cell": 2, "took_the_site_of_a_host_atom": "N", "doubts": ["Some of these results are doubtful; see the notes after them."], "solution_energy_eV": {"r²SCAN": 1.3, "PBEsol": 0.88, "RPBE": 1.67}, "barrier_eV": {"r²SCAN": 2.62, "PBEsol": 2.54, "RPBE": 2.23}, "top_over_the_element_eV": {"r²SCAN": 3.92, "PBEsol": 3.41, "RPBE": 3.9}, "end_over_start_eV": {"r²SCAN": 2.07, "PBEsol": 1.63, "RPBE": 1.84}, "log10_of_the_hop's_rate_per_s": {"100 °C": {"r²SCAN": -22.5, "PBEsol": -21.4, "RPBE": -17.2, "spread": 5.3}, "400 °C": {"r²SCAN": -6.5, "PBEsol": -5.9, "RPBE": -3.5, "spread": 3.0}}, "host_settled_in_another_run_by_eV": {"r²SCAN": 0.24}, "in_r²SCAN": {"start's_distance_from_the_void_Å": 1.2, "at_the_start": {"neighbours": {"Ti": {"count": 8, "shortest_Å": 2.66, "mean_Å": 2.98}}, "charge_e": -1.09, "volume_Å³": 31.7, "moment_μB": 0.0, "atoms_near": "Ti -0.98 0.95 2.29; Ti 2.62 -0.01 -0.78; Ti 1.56 -2.15 1.01; Ti -2.65 1.00 -0.65; N -2.85 -0.90 -0.10; Ti -1.75 -2.49 0.26; N 1.74 -0.63 -2.44; Ti 2.09 0.69 2.15; Ti 0.99 -2.44 -1.78; N -1.69 1.24 -2.41; N -2.66 1.40 1.30; N 3.06 -0.74 1.04; N 0.21 -3.36 -0.02; N 2.55 1.88 -1.30; Ti -1.32 -0.55 -3.12; N -0.04 3.54 -0.52"}, "host_atoms_displaced_over_1_Å_at_the_start": {"N": 8, "Ti": 6}, "rise_in_the_cell's_pressure_on_insertion_GPa": 2.49, "estimated_change_at_a_relaxed_volume_eV": {"solution_energy": -0.18, "barrier": -0.28}, "at_the_top": {"neighbours": {"Ti": {"count": 6, "shortest_Å": 2.71, "mean_Å": 2.96}}, "charge_e": -0.81, "volume_Å³": 33.6, "moment_μB": 0.0}, "moving_most_across_the_top": "Ti, 3.2 Å from the guest", "at_the_end": {"neighbours": {"N": {"count": 2, "shortest_Å": 2.36, "mean_Å": 2.47}, "Ti": {"count": 9, "shortest_Å": 2.79, "mean_Å": 3.09}}, "charge_e": null, "moment_μB": 0.0}, "jump_Å": 2.78, "neighbours_left_behind": 4, "other_atoms_that_moved_over_1_Å": ["Ti 3.4", "N 1.4", "N 1.4"], "band": [[0.0, 0.0], [0.1, 0.15], [0.3, 0.23], [0.5, 0.56], [0.9, 1.85], [1.6, 2.68], [1.3, 1.19], [0.7, 0.39], [1.1, 1.46], [1.6, 1.25], [2.8, 2.06]], "band's_warnings": ["neb_end_point"], "other_bands'_tops_eV": ["4.53", "7.14 (unfinished)"], "proposed_paths_that_gave_no_band": 2, "moved_with_spin": false, "rise_in_the_cell's_pressure_from_start_to_top_GPa": 1.79}, "notes_on_the_results": {"doubts": ["The motion across the top is chiefly that of other atoms, so the barrier of the hopping atom's own step may differ."]}}], "run_times": ["a search for paths on the learned potential PET-MAD-S 1.6 (121 atoms): 4,117 s on 16 vCPUs (Intel Xeon).", "r²SCAN relaxations and elastic bands in our DFT code, for a guest in a void, 9 runs (121 atoms): 33 to 92 s each on one H100.", "searches for saddles and their ends with a learned potential, and not DFT, 4 runs (121 atoms): 18 to 63 s each on one shared H100.", "searches for lower electronic states, and single points in r²SCAN, PBEsol and RPBE, in our DFT code, 4 runs (121 atoms): 100 to 136 s each on one H100.", "a search for paths on the learned potential PET-MAD-S 1.6, 2 runs (121 atoms): 1,887 to 1,948 s each on 4 vCPUs (AMD EPYC).", "r²SCAN relaxation of an element's crystal in our DFT code (2 atoms): 18 s on 8 vCPUs (AMD EPYC).", "PBEsol relaxation of an element's crystal in our DFT code (2 atoms): 12 s on 8 vCPUs (AMD EPYC).", "RPBE relaxation of an element's crystal in our DFT code (2 atoms): 13 s on 8 vCPUs (AMD EPYC).", "searches for lower electronic states, and single points in r²SCAN, PBEsol and RPBE, in our DFT code, 2 runs (120 atoms): 33 to 42 s each on one H200."]}